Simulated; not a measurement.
{"formula": "C16H20O", "space_group": "P-1", "property": "effective masses", "method": {"name": "r²SCAN+rVV10 without spin–orbit coupling or phonons, as the bare bands' conductivity masses, averaged over each edge's carriers at 300 K", "program": "The DFT code and BoltzTraP2 26.3.1"}, "notes": ["A carrier's mass is the harmonic mean over directions.", "The distance to the next band is the least at one k-point, among the states within 0.1 eV of the edge.", "A density-of-states mass gives the effective density of states at 300 K, and can lie under the conductivity mass where a band isn't parabolic.", "Values are capped at 50 mₑ. A heavier mass is only rough, and the interpolation's noise can make it far too light.", "Coordinates of k are in the reciprocal axes of the conventional cell.", "The remaining notes are on the crystal's structure and ground state.", "In a crystal of molecules, the gap in r²SCAN+rVV10 was typically 35 to 45% narrower than by G₀W₀ in our tests."], "values": {"electron_mass_mₑ": 37, "electron_masses_by_direction_mₑ": {"at 24° from [110]": 21, "at 10° from [1−10]": 36, "at 9° from the normal to the ab plane": "over 50"}, "electron_density_of_states_mass_mₑ": 13, "effective_density_of_conduction_states_at_300_K_per_cm3": 1.2e+21, "conduction_bottom_at": "zone-boundary point k = (0.5, −0.5, 0)", "distance_to_the_next_conduction_band_eV": 0.09, "hole_mass_mₑ": 13, "hole_masses_by_direction_mₑ": {"at 11° from a": 6.7, "at 11° from [111]": 19, "at 12° from [01−1]": 36}, "hole_density_of_states_mass_mₑ": 9.1, "effective_density_of_valence_states_at_300_K_per_cm3": 6.8e+20, "valence_top_at": "zone-boundary point k = (0.5, 0, −0.5)", "distance_to_the_next_valence_band_eV": 0.0}, "structure": {"cell": {"a": 6.071, "b": 10.369, "c": 10.941, "alpha": 115.42, "beta": 102.49, "gamma": 97}, "sites": [["C", "2i", 0.0159, 0.1846, 0.1524], ["C", "2i", 0.0512, 0.0858, 0.2222], ["C", "2i", 0.0754, 0.1666, 0.3802], ["C", "2i", 0.0657, 0.6929, 0.0984], ["C", "2i", 0.1106, 0.757, 0.2446], ["C", "2i", 0.1295, 0.7649, 0.5956], ["C", "2i", 0.1634, 0.665, 0.664], ["C", "2i", 0.1876, 0.7443, 0.8226], ["C", "2i", 0.1941, 0.6298, 0.8792], ["C", "2i", 0.2446, 0.7003, 0.0382], ["C", "2i", 0.336, 0.8314, 0.3337], ["C", "2i", 0.3582, 0.5352, 0.8293], ["C", "2i", 0.3699, 0.5993, 0.6369], ["C", "2i", 0.4368, 0.521, 0.7207], ["C", "2i", 0.4705, 0.7744, 0.1287], ["C", "2i", 0.4845, 0.1596, 0.7248], ["H", "2i", 0.0305, 0.2528, 0.7112], ["H", "2i", 0.0127, 0.8782, 0.9618], ["H", "2i", 0.0067, 0.5745, 0.6163], ["H", "2i", 0.0173, 0.5582, 0.8336], ["H", "2i", 0.1099, 0.3659, 0.9713], ["H", "2i", 0.0883, 0.0905, 0.4251], ["H", "2i", 0.0982, 1.0096, 0.8298], ["H", "2i", 0.1071, 0.7011, 0.4819], ["H", "2i", 0.1738, 0.272, 0.1926], ["H", "2i", 0.2044, 0.0431, 0.2055], ["H", "2i", 0.2377, 0.2533, 0.437], ["H", "2i", 0.2899, 0.8522, 0.6409], ["H", "2i", 0.3079, 0.1029, 0.6562], ["H", "2i", 0.3303, 0.5243, 0.5234], ["H", "2i", 0.3721, 0.8799, 0.4477], ["H", "2i", 0.3878, 0.2218, 0.9165], ["H", "2i", 0.4239, 0.9039, 0.9901], ["H", "2i", 0.4105, 0.4738, 0.8853], ["H", "2i", 0.4464, 0.551, 0.3091], ["H", "2i", 0.5178, 0.6878, 0.6614], ["O", "2i", 0.4026, 0.8547, 0.889]], "relaxed_in": "r²SCAN+rVV10", "starting_structure": "a measured one from the Crystallography Open Database"}, "ground_state": {"method": "r²SCAN+rVV10", "program": "dft", "energy_above_hull_meV_per_atom": 120, "magnetic_order": "none"}, "notes_on_the_results": {"notes": ["Electrons, whose edge lies at the zone-boundary point k = (0.5, −0.5, 0): 21.3 mₑ at 24° from [110], 35.5 at 10° from [1−10] and 150 at 9° from the normal to the ab plane, with a harmonic mean of 36.6. Their density-of-states mass, with all bands and valleys, is 13.5 mₑ. At the edge's own wavevector, the next band lies 0.20 eV higher. Among the states within 0.1 eV of the edge, that vertical distance falls to about 0.09 eV.", "The remaining notes are on the crystal's structure and ground state.", "Its volume ends 6% smaller than in the measured structure from which it began. The calculation leaves out thermal and zero-point expansion."], "on_the_method": {"known_error": "We have no test on crystals of molecules or on bands as narrow as its electrons' and holes', whose masses depend strongly on the functional, and whose real carriers often hop as small polarons."}}, "run_times": {"this_property": ["r²SCAN+rVV10 single point with band energies, 5 runs (74 atoms, 16 k-points): from 10 s (bands at 1 k-point) to 71 s (bands at 173 k-points) on 16 vCPUs (Intel Xeon), summing to 3.5 min.", "BoltzTraP2, band interpolation and Boltzmann transport (74 atoms, 8 bands, 191 irreducible k-points): 3 s on 4 vCPUs (AMD EPYC).", "Together these used 56 vCPU-minutes."]}}